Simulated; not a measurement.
{"formula": "KNa2BiCl6", "space_group": "R3", "property": "Bader charges", "method": {"name": "r²SCAN+rVV10, with Bader's analysis of the density", "program": "our DFT code", "known_error": "In our tests on over 100 crystals, our DFT code's and VASP's mean charges of an element differed by 0.01 e in the median, and by about 0.3 e at most, in perchlorates, where our DFT code's match a calculation with all the electrons."}, "notes": ["A Bader charge is not an oxidation state: in a salt it's usually smaller, and in an alloy it also counts how the atoms share the space.", "Our own script averages the atoms' charges, and gives any maximum of the density on a bond between two like atoms of a non-metal or metalloid to those atoms.", "The values leave out spin–orbit coupling.", "The remaining notes are on the crystal's structure and ground state.", "Without spin–orbit coupling, the gap in r²SCAN+rVV10 of a compound of Pb, Bi or Po can be far wider than the real one, as it is in PbTe and Bi₂Te₃.", "With spin–orbit coupling a gap in r²SCAN+rVV10 is usually too narrow, so it needn't be nearer the real one than the gap without."], "structure": {"cell": {"a": 7.135, "c": 19.035}, "sites": [["K", "3a", 0, 0, 0], ["Na", "3a", 0, 0, 0.2017], ["Na", "3a", 0, 0, 0.7163], ["Bi", "3a", 0, 0, 0.5183], ["Cl", "9b", 0.0137, 0.3467, 0.7827], ["Cl", "9b", 0.0755, 0.718, 0.2772]], "relaxed_in": "r²SCAN+rVV10", "starting_structure": "a calculated one from the Alexandria database"}, "values": {"mean_charges_e": {"K": 0.87, "Na": 0.88, "Bi": 1.77, "Cl": -0.73}, "mean_basin_volumes_Å3": {"K": 21.3, "Na": 9.2, "Bi": 20.9, "Cl": 35.6}}, "ground_state": {"method": "r²SCAN+rVV10", "program": "our DFT code", "energy_above_hull_meV_per_atom": 23, "magnetic_order": "none"}, "run_times": {"this_property": ["Our DFT code, r²SCAN+rVV10 single point with Bader charges (10 atoms, 162 k-points): 25 s on 4 vCPUs (Intel Xeon)."]}}